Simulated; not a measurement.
{"material": "amorphous Al₀.₇Ge₀.₃O₁.₆₅ on Ge", "family": "amorphous insulators on silicon, germanium and other cubic channels", "design": {"channel": "Ge", "host": "Al", "guest": "Ge", "share": 0.3, "nitrogen": 0}, "what": "one periodic stack of amorphous Al₀.₇Ge₀.₃O₁.₆₅ and Ge(001), with two interfaces", "formula": "Al40Ge105O110", "method": "A stack is periodic, with two abrupt interfaces on Ge(001), and has no native oxide, interlayer, hydrogen or fixed charge. The insulator has just enough extra anions to take the electrons of the faces' cut bonds. The insulator was melted and quenched between the faces by the learned potential PET-MAD, with every mass set to 25 u, under restraints that keep the channel whole, its back bonds free of anions, the anions apart and the film unpolarised. Then r²SCAN relaxed it for up to about eight steps at one k-point, with the channel's inner planes held, and lined up the two sides by the potentials at their atoms. The insulator's edges are medians over 5 cells of the glass alone, which PET-MAD quenched and r²SCAN relaxed. They are from PBE0 with 1/ε∞ of exact exchange, in one snapshot of PET-MAD's zero-point and 300 K vibrations. The channel's edges are HSE06's at r²SCAN's lattice, with the valence edge raised as spin–orbit coupling raises r²SCAN's. The code is our DFT code, but for the channel's lattice and spin–orbit shift and the glass's ε∞, which are VASP's.", "check_against_measurements": {"summary": "This method failed its check, against internal photoemission from one group on 12 channels and photoemission from seven groups on silicon. Between channels, a change in the insulator's conduction edge over the channel's valence edge was 0.68 eV off (root mean square), where 0.5 was allowed and predicting no change gives 0.70. A change of insulator was 0.69 eV off for electrons, against 0.64, and 0.87 for holes, against 0.92. Without silica, both were about twice as far off as predicting no change. Against internal photoemission, the conduction edges of insulators other than silica lay 0.5 eV too low on silicon, on average, and 0.5 eV too high on germanium. Barriers for holes were 0.7 eV too high on average, and Al₂O₃'s and HfO₂'s on silicon 0.9 to 2.3 eV too high. Nine of the alloy channels weren't compared, SiGe among them. The channel's gap, which the barrier for electrons subtracts, is unchecked, as are the density, the permittivity and the bonds.", "properties": {}}, "caveats": ["The potential feels no long-range field, and it sets where the ions near the interface end up, and so the interface's dipole. Melting eight pairs again in r²SCAN moved their mean barriers by up to 0.7 eV, and the standard errors leave that out.", "A stack has a gap if r²SCAN gives it over 0.3 eV at its one k-point. The others are averaged in, and the mean is unsound if they are the majority.", "By our own rule, a cell is partly crystallised if its cations' strongest Bragg peak is over half a perfect crystal's. Glassy ones have 0.15 to 0.4 of it, and some lie between.", "The hybrid's gaps of these glasses can miss those of real films by about 2 eV either way. Silica's is 9.9 eV against a measured 8.9 (Afanas'ev and Stesmans, 2000)."], "against_photoemission": "This very pair wasn't compared. In the check's Al₂O₃ on Ge, the insulator's conduction edge over the channel's valence edge is 0.58 eV above one group's measured value, and the barrier for holes is 0.48 eV above what follows from that group's gap of the insulator. This design may miss by another amount.", "this_stack": {"electron_barrier_ev": 1.441, "hole_barrier_ev": 4.596, "r2scan_gap_at_one_k_point_ev": 0.947}, "mean_of_all_stacks": {"electron_barrier_ev": 2.532, "hole_barrier_ev": 3.505, "percent_with_a_gap": 80.0}, "partly_crystallised": false, "strongest_bragg_peak_of_the_cations": 0.237, "mean_atom_of_the_channel_faces": {"bonds_to_insulator_anions": 2.062, "bonds_to_insulator_cations": 0.0, "bonds_along_the_face": 0.0, "share_with_under_four_bonds": 0.0}, "largest_force_left_ev_angstrom": 0.11, "quench_ps": 14.4, "structure_from_learned_potential": {"lattice_angstrom": [[11.361, 0.0, 0.0], [0.0, 11.361, 0.0], [0.0, 0.0, 33.175]], "sites_fractional": [["Ge", 0.0007, 0.0153, 0.4441], ["Ge", 0.2766, 0.2851, 0.4234], ["Ge", 0.016, 0.5146, 0.4229], ["Ge", 0.224, 0.7201, 0.429], ["Ge", 0.5041, 0.0155, 0.4253], ["Ge", 0.7214, 0.2116, 0.4265], ["Ge", 0.5065, 0.5136, 0.426], ["Ge", 0.7388, 0.7341, 0.4247], ["Ge", 0.1317, 0.3826, 0.3815], ["Ge", 0.3762, 0.1335, 0.3833], ["Ge", 0.1235, 0.8858, 0.3938], ["Ge", 0.3711, 0.6282, 0.3839], ["Ge", 0.6274, 0.3738, 0.3867], ["Ge", 0.8846, 0.1213, 0.3891], ["Ge", 0.6245, 0.8783, 0.3857], ["Ge", 0.8805, 0.6287, 0.3827], ["Ge", 0.0009, 0.2508, 0.344], ["Ge", 0.2479, 0.0004, 0.3453], ["Ge", 0.0052, 0.7612, 0.3444], ["Ge", 0.2539, 0.504, 0.3401], ["Ge", 0.503, 0.254, 0.3419], ["Ge", 0.7552, 0.001, 0.3441], ["Ge", 0.5004, 0.7526, 0.343], ["Ge", 0.7519, 0.4997, 0.3433], ["Ge", 0.125, 0.125, 0.2996], ["Ge", 0.375, 0.375, 0.2996], ["Ge", 0.125, 0.625, 0.2996], ["Ge", 0.375, 0.875, 0.2996], ["Ge", 0.625, 0.125, 0.2996], ["Ge", 0.875, 0.375, 0.2996], ["Ge", 0.625, 0.625, 0.2996], ["Ge", 0.875, 0.875, 0.2996], ["Ge", 0.0, 0.0, 0.2568], ["Ge", 0.25, 0.25, 0.2568], ["Ge", 0.0, 0.5, 0.2568], ["Ge", 0.25, 0.75, 0.2568], ["Ge", 0.5, 0.0, 0.2568], ["Ge", 0.75, 0.25, 0.2568], ["Ge", 0.5, 0.5, 0.2568], ["Ge", 0.75, 0.75, 0.2568], ["Ge", 0.125, 0.375, 0.214], ["Ge", 0.375, 0.125, 0.214], ["Ge", 0.125, 0.875, 0.214], ["Ge", 0.375, 0.625, 0.214], ["Ge", 0.625, 0.375, 0.214], ["Ge", 0.875, 0.125, 0.214], ["Ge", 0.625, 0.875, 0.214], ["Ge", 0.875, 0.625, 0.214], ["Ge", 0.0, 0.25, 0.1712], ["Ge", 0.25, 0.0, 0.1712], ["Ge", 0.0, 0.75, 0.1712], ["Ge", 0.25, 0.5, 0.1712], ["Ge", 0.5, 0.25, 0.1712], ["Ge", 0.75, 0.0, 0.1712], ["Ge", 0.5, 0.75, 0.1712], ["Ge", 0.75, 0.5, 0.1712], ["Ge", 0.125, 0.125, 0.1284], ["Ge", 0.375, 0.375, 0.1284], ["Ge", 0.125, 0.625, 0.1284], ["Ge", 0.375, 0.875, 0.1284], ["Ge", 0.625, 0.125, 0.1284], ["Ge", 0.875, 0.375, 0.1284], ["Ge", 0.625, 0.625, 0.1284], ["Ge", 0.875, 0.875, 0.1284], ["Ge", 0.0031, 0.9986, 0.0856], ["Ge", 0.2519, 0.2494, 0.085], ["Ge", 0.9991, 0.5002, 0.0835], ["Ge", 0.2567, 0.7512, 0.0859], ["Ge", 0.4986, 0.0041, 0.0828], ["Ge", 0.7482, 0.2572, 0.0834], ["Ge", 0.5068, 0.4996, 0.0855], ["Ge", 0.7592, 0.7481, 0.0849], ["Ge", 0.1303, 0.3772, 0.043], ["Ge", 0.3788, 0.1401, 0.0379], ["Ge", 0.1414, 0.883, 0.0434], ["Ge", 0.392, 0.6338, 0.0448], ["Ge", 0.6346, 0.3933, 0.0372], ["Ge", 0.8891, 0.1391, 0.0458], ["Ge", 0.6393, 0.8806, 0.0452], ["Ge", 0.8938, 0.6369, 0.0372], ["Ge", 0.0226, 0.242, 0.9979], ["Ge", 0.2313, 0.0308, 0.9969], ["Ge", 0.0689, 0.7258, 0.9985], ["Ge", 0.2635, 0.5068, 0.0067], ["Ge", 0.4721, 0.3054, 0.9961], ["Ge", 0.777, 0.0028, 0.0069], ["Ge", 0.5375, 0.7411, 0.0023], ["Ge", 0.7486, 0.5446, 0.9907], ["Al", 0.669, 0.2771, 0.5185], ["O", 0.9026, 0.474, 0.587], ["Al", 0.6742, 0.2668, 0.8595], ["O", 0.7146, 0.1941, 0.8131], ["O", 0.4933, 0.0271, 0.5436], ["O", 0.0429, 0.6375, 0.8911], ["O", 0.9137, 0.9517, 0.6225], ["O", 0.0997, 0.5057, 0.8111], ["Al", 0.0354, 0.4259, 0.5625], ["Ge", 0.2499, 0.4987, 0.5589], ["Ge", 0.8786, 0.5924, 0.632], ["Al", 0.6365, 0.2058, 0.6064], ["Al", 0.9847, 0.9996, 0.7748], ["Al", 0.3794, 0.8763, 0.9316], ["Al", 0.7193, 0.8509, 0.7842], ["O", 0.0448, 0.8842, 0.7457], ["O", 0.5446, 0.259, 0.9528], ["Al", 0.7579, 0.0612, 0.732], ["Al", 0.3421, 0.5842, 0.6429], ["Ge", 0.7328, 0.7887, 0.6905], ["O", 0.654, 0.0212, 0.6095], ["O", 0.8814, 0.9193, 0.4575], ["Ge", 0.414, 0.4132, 0.5008], ["O", 0.0386, 0.4084, 0.7342], ["O", 0.4665, 0.2197, 0.5932], ["O", 0.2629, 0.4534, 0.5064], ["O", 0.0944, 0.5697, 0.5464], ["O", 0.5029, 0.0412, 0.8297], ["Al", 0.8744, 0.6216, 0.902], ["O", 0.3621, 0.4106, 0.9787], ["O", 0.3649, 0.8067, 0.8337], ["O", 0.896, 0.6095, 0.7973], ["Al", 0.0492, 0.713, 0.5592], ["Al", 0.5192, 0.4311, 0.8367], ["O", 0.1944, 0.2474, 0.8242], ["Ge", 0.2, 0.2446, 0.8775], ["O", 0.6362, 0.37, 0.5879], ["O", 0.7753, 0.2465, 0.4764], ["O", 0.3163, 0.0194, 0.6058], ["O", 0.6249, 0.7977, 0.6538], ["O", 0.8519, 0.7075, 0.6734], ["Al", 0.8764, 0.3768, 0.9201], ["O", 0.057, 0.7987, 0.9495], ["Ge", 0.4712, 0.8157, 0.6609], ["O", 0.1465, 0.8837, 0.873], ["Al", 0.1563, 0.8907, 0.7089], ["O", 0.8306, 0.7483, 0.9244], ["Ge", 0.2128, 0.6142, 0.8043], ["Ge", 0.3792, 0.1089, 0.5651], ["Al", 0.3213, 0.6715, 0.7197], ["O", 0.0345, 0.6393, 0.7403], ["O", 0.8843, 0.9051, 0.9893], ["O", 0.4181, 0.4097, 0.7986], ["Al", 0.2826, 0.8659, 0.588], ["Ge", 0.9955, 0.3802, 0.6861], ["Al", 0.9844, 0.7494, 0.7763], ["O", 0.1596, 0.3855, 0.8908], ["O", 0.5889, 0.269, 0.6575], ["Ge", 0.4672, 0.128, 0.8767], ["O", 0.0053, 0.5325, 0.6606], ["Ge", 0.2015, 0.1366, 0.7888], ["Al", 0.9107, 0.8651, 0.9398], ["Al", 0.1434, 0.7533, 0.9073], ["O", 0.4363, 0.3902, 0.7163], ["O", 0.3342, 0.188, 0.8941], ["O", 0.4358, 0.9748, 0.8938], ["O", 0.1922, 0.2361, 0.4623], ["O", 0.4376, 0.6705, 0.6818], ["O", 0.1677, 0.6106, 0.9798], ["O", 0.7323, 0.5658, 0.6197], ["Al", 0.6133, 0.6504, 0.4965], ["Al", 0.816, 0.2481, 0.7762], ["Ge", 0.8441, 0.8504, 0.5039], ["O", 0.2773, 0.2277, 0.7502], ["O", 0.3896, 0.3815, 0.4436], ["O", 0.9226, 0.4593, 0.8741], ["Al", 0.6241, 0.6879, 0.8612], ["O", 0.0395, 0.0314, 0.8226], ["Ge", 0.0471, 0.0105, 0.8749], ["Al", 0.3368, 0.0486, 0.6592], ["Al", 0.6436, 0.0165, 0.5545], ["O", 0.9671, 0.7857, 0.5235], ["O", 0.5281, 0.7749, 0.5057], ["O", 0.4163, 0.4579, 0.5552], ["O", 0.1289, 0.8271, 0.5891], ["O", 0.0981, 0.1128, 0.75], ["O", 0.6209, 0.1256, 0.8895], ["O", 0.3346, 0.1993, 0.672], ["O", 0.9608, 0.3079, 0.9556], ["Al", 0.9851, 0.5012, 0.7716], ["O", 0.7788, 0.3873, 0.5292], ["O", 0.7594, 0.2856, 0.9054], ["Al", 0.8913, 0.3441, 0.4949], ["O", 0.2669, 0.0046, 0.8016], ["Al", 0.0843, 0.6436, 0.6901], ["O", 0.4743, 0.837, 0.9691], ["O", 0.0175, 0.3088, 0.5246], ["O", 0.6797, 0.4163, 0.836], ["O", 0.7613, 0.618, 0.8628], ["O", 0.629, 0.6361, 0.9757], ["O", 0.0398, 0.0812, 0.4898], ["O", 0.7693, 0.9649, 0.6889], ["Al", 0.2264, 0.8733, 0.8248], ["O", 0.6152, 0.1101, 0.4459], ["O", 0.2803, 0.6065, 0.5951], ["O", 0.0832, 0.7948, 0.6717], ["O", 0.5051, 0.5787, 0.8541], ["O", 0.2983, 0.7411, 0.4741], ["Al", 0.0133, 0.835, 0.6265], ["O", 0.4993, 0.5342, 0.481], ["O", 0.6649, 0.9941, 0.7672], ["O", 0.1696, 0.3863, 0.5836], ["O", 0.3793, 0.7899, 0.62], ["O", 0.1329, 0.7538, 0.8044], ["O", 0.8437, 0.3823, 0.677], ["O", 0.2993, 0.7469, 0.9122], ["O", 0.6761, 0.5899, 0.5397], ["O", 0.2586, 0.5966, 0.8543], ["O", 0.9298, 0.4398, 0.4578], ["O", 0.7294, 0.082, 0.9655], ["Ge", 0.4133, 0.3112, 0.7598], ["O", 0.9272, 0.9682, 0.9016], ["O", 0.6287, 0.6262, 0.4378], ["Al", 0.4806, 0.3801, 0.5931], ["O", 0.875, 0.8637, 0.7885], ["O", 0.7819, 0.1766, 0.6392], ["O", 0.0847, 0.262, 0.6739], ["Ge", 0.3953, 0.8422, 0.4976], ["Al", 0.1853, 0.1793, 0.7047], ["O", 0.517, 0.7688, 0.888], ["O", 0.2606, 0.1645, 0.5389], ["O", 0.2313, 0.596, 0.6823], ["O", 0.8229, 0.512, 0.942], ["O", 0.3087, 0.6014, 0.7654], ["O", 0.6856, 0.1678, 0.5551], ["O", 0.0935, 0.1445, 0.894], ["Al", 0.734, 0.2776, 0.6784], ["O", 0.8778, 0.1045, 0.7621], ["O", 0.1236, 0.1345, 0.9802], ["O", 0.9541, 0.7038, 0.6036], ["O", 0.4153, 0.4381, 0.6371], ["O", 0.5169, 0.2836, 0.8572], ["Al", 0.0885, 0.5017, 0.867], ["O", 0.6958, 0.7686, 0.7396], ["O", 0.5114, 0.1949, 0.7617], ["Al", 0.5906, 0.1096, 0.7937], ["O", 0.755, 0.7398, 0.4796], ["Al", 0.8159, 0.4997, 0.8296], ["O", 0.7513, 0.9296, 0.5342], ["Al", 0.4398, 0.3157, 0.6717], ["Al", 0.1352, 0.1959, 0.5083], ["Ge", 0.787, 0.0203, 0.6372], ["O", 0.1995, 0.0257, 0.6848], ["Al", 0.4953, 0.8895, 0.851], ["O", 0.4516, 0.9599, 0.6764], ["Al", 0.6682, 0.1846, 0.9357], ["O", 0.1118, 0.6207, 0.4448], ["O", 0.5237, 0.3039, 0.5064], ["Ge", 0.7404, 0.4873, 0.5716], ["O", 0.6268, 0.8127, 0.825], ["O", 0.4093, 0.9589, 0.4622], ["Al", 0.3853, 0.6835, 0.8706], ["O", 0.2798, 0.8149, 0.7219], ["O", 0.8727, 0.3866, 0.7904], ["O", 0.309, 0.8825, 0.5377], ["O", 0.7359, 0.217, 0.7268], ["O", 0.2659, 0.9594, 0.9528]]}, "structure_after_r2scan": {"lattice_angstrom": [[11.361, 0.0, 0.0], [0.0, 11.361, 0.0], [0.0, 0.0, 33.175]], "sites_fractional": [["Ge", 0.9916, 0.0036, 0.441], ["Ge", 0.2689, 0.2773, 0.4235], ["Ge", 0.0109, 0.5121, 0.4252], ["Ge", 0.2221, 0.712, 0.4276], ["Ge", 0.5006, 0.0092, 0.4246], ["Ge", 0.7153, 0.2037, 0.4241], ["Ge", 0.4986, 0.5086, 0.4258], ["Ge", 0.7314, 0.7257, 0.4242], ["Ge", 0.1258, 0.3797, 0.383], ["Ge", 0.3719, 0.1286, 0.3836], ["Ge", 0.123, 0.8797, 0.394], ["Ge", 0.3659, 0.621, 0.3826], ["Ge", 0.6222, 0.3705, 0.3876], ["Ge", 0.88, 0.116, 0.3877], ["Ge", 0.6221, 0.8731, 0.3858], ["Ge", 0.8769, 0.6236, 0.3834], ["Ge", 0.9982, 0.2487, 0.3433], ["Ge", 0.2451, 0.9971, 0.3444], ["Ge", 0.0024, 0.7576, 0.3444], ["Ge", 0.2483, 0.4979, 0.3394], ["Ge", 0.4996, 0.2511, 0.3419], ["Ge", 0.7512, 0.9966, 0.343], ["Ge", 0.4972, 0.7486, 0.3425], ["Ge", 0.7481, 0.496, 0.343], ["Ge", 0.125, 0.125, 0.2996], ["Ge", 0.375, 0.375, 0.2996], ["Ge", 0.125, 0.625, 0.2996], ["Ge", 0.375, 0.875, 0.2996], ["Ge", 0.625, 0.125, 0.2996], ["Ge", 0.875, 0.375, 0.2996], ["Ge", 0.625, 0.625, 0.2996], ["Ge", 0.875, 0.875, 0.2996], ["Ge", 0.0, 0.0, 0.2568], ["Ge", 0.25, 0.25, 0.2568], ["Ge", 0.0, 0.5, 0.2568], ["Ge", 0.25, 0.75, 0.2568], ["Ge", 0.5, 0.0, 0.2568], ["Ge", 0.75, 0.25, 0.2568], ["Ge", 0.5, 0.5, 0.2568], ["Ge", 0.75, 0.75, 0.2568], ["Ge", 0.125, 0.375, 0.214], ["Ge", 0.375, 0.125, 0.214], ["Ge", 0.125, 0.875, 0.214], ["Ge", 0.375, 0.625, 0.214], ["Ge", 0.625, 0.375, 0.214], ["Ge", 0.875, 0.125, 0.214], ["Ge", 0.625, 0.875, 0.214], ["Ge", 0.875, 0.625, 0.214], ["Ge", 0.0, 0.25, 0.1712], ["Ge", 0.25, 0.0, 0.1712], ["Ge", 0.0, 0.75, 0.1712], ["Ge", 0.25, 0.5, 0.1712], ["Ge", 0.5, 0.25, 0.1712], ["Ge", 0.75, 0.0, 0.1712], ["Ge", 0.5, 0.75, 0.1712], ["Ge", 0.75, 0.5, 0.1712], ["Ge", 0.125, 0.125, 0.1284], ["Ge", 0.375, 0.375, 0.1284], ["Ge", 0.125, 0.625, 0.1284], ["Ge", 0.375, 0.875, 0.1284], ["Ge", 0.625, 0.125, 0.1284], ["Ge", 0.875, 0.375, 0.1284], ["Ge", 0.625, 0.625, 0.1284], ["Ge", 0.875, 0.875, 0.1284], ["Ge", 0.0012, 0.9976, 0.0864], ["Ge", 0.2493, 0.2479, 0.0851], ["Ge", 0.996, 0.4999, 0.0842], ["Ge", 0.2537, 0.7522, 0.0866], ["Ge", 0.4967, 0.0035, 0.0836], ["Ge", 0.7472, 0.2551, 0.0843], ["Ge", 0.5056, 0.4991, 0.0862], ["Ge", 0.7567, 0.7481, 0.0849], ["Ge", 0.1203, 0.3711, 0.0435], ["Ge", 0.3722, 0.133, 0.0378], ["Ge", 0.1327, 0.8778, 0.0435], ["Ge", 0.3845, 0.6297, 0.0462], ["Ge", 0.6267, 0.3844, 0.0379], ["Ge", 0.8814, 0.1307, 0.046], ["Ge", 0.6297, 0.875, 0.0453], ["Ge", 0.8851, 0.6303, 0.037], ["Ge", 0.0132, 0.2327, 0.9987], ["Ge", 0.2223, 0.0222, 0.9978], ["Ge", 0.0582, 0.7188, 0.9996], ["Ge", 0.255, 0.5016, 0.0095], ["Ge", 0.4614, 0.3, 0.9976], ["Ge", 0.767, 0.9951, 0.0079], ["Ge", 0.527, 0.7333, 0.0033], ["Ge", 0.7372, 0.5329, 0.9927], ["Al", 0.6564, 0.2544, 0.5149], ["O", 0.8899, 0.4545, 0.5862], ["Al", 0.6507, 0.2395, 0.8592], ["O", 0.6905, 0.1648, 0.8129], ["O", 0.4747, 0.0032, 0.5435], ["O", 0.0212, 0.6106, 0.892], ["O", 0.9017, 0.9292, 0.624], ["O", 0.0748, 0.4782, 0.8111], ["Al", 0.0239, 0.4085, 0.5615], ["Ge", 0.2382, 0.4838, 0.5589], ["Ge", 0.8634, 0.5702, 0.6293], ["Al", 0.6186, 0.1822, 0.604], ["Al", 0.9572, 0.9702, 0.7742], ["Al", 0.3562, 0.8538, 0.9323], ["Al", 0.6963, 0.8229, 0.7834], ["O", 0.0164, 0.8547, 0.7451], ["O", 0.5265, 0.255, 0.9527], ["Al", 0.7323, 0.0334, 0.7303], ["Al", 0.3133, 0.5395, 0.6452], ["Ge", 0.7137, 0.7626, 0.6886], ["O", 0.6382, 0.9948, 0.6071], ["O", 0.8728, 0.9075, 0.4556], ["Ge", 0.4052, 0.4053, 0.4998], ["O", 0.012, 0.3804, 0.7341], ["O", 0.449, 0.1962, 0.5918], ["O", 0.2544, 0.448, 0.5061], ["O", 0.0821, 0.5531, 0.5465], ["O", 0.4839, 0.0114, 0.8298], ["Al", 0.8514, 0.597, 0.9028], ["O", 0.3532, 0.4069, 0.981], ["O", 0.3417, 0.7773, 0.833], ["O", 0.8697, 0.5807, 0.7975], ["Al", 0.0357, 0.6961, 0.5578], ["Al", 0.4942, 0.4009, 0.8352], ["O", 0.1737, 0.2168, 0.824], ["Ge", 0.1775, 0.2157, 0.8772], ["O", 0.62, 0.3477, 0.5897], ["O", 0.7685, 0.2362, 0.4745], ["O", 0.294, 0.9976, 0.6035], ["O", 0.6037, 0.7642, 0.6528], ["O", 0.8336, 0.6838, 0.6713], ["Al", 0.8542, 0.3542, 0.9209], ["O", 0.0399, 0.782, 0.9491], ["Ge", 0.45, 0.7849, 0.654], ["O", 0.122, 0.8558, 0.8712], ["Al", 0.1302, 0.8615, 0.7092], ["O", 0.8138, 0.7235, 0.9263], ["Ge", 0.1893, 0.5849, 0.8037], ["Ge", 0.361, 0.0883, 0.5635], ["Al", 0.2962, 0.6438, 0.7192], ["O", 0.0076, 0.6105, 0.7405], ["O", 0.8695, 0.8969, 0.9875], ["O", 0.3926, 0.3793, 0.7972], ["Al", 0.2696, 0.8465, 0.5828], ["Ge", 0.972, 0.3524, 0.6856], ["Al", 0.9585, 0.7208, 0.7763], ["O", 0.1355, 0.3565, 0.89], ["O", 0.5669, 0.236, 0.6567], ["Ge", 0.444, 0.0994, 0.8762], ["O", 0.982, 0.5055, 0.6606], ["Ge", 0.173, 0.1057, 0.7884], ["Al", 0.8915, 0.8439, 0.9396], ["Al", 0.1206, 0.728, 0.9071], ["O", 0.411, 0.3558, 0.7148], ["O", 0.3132, 0.1632, 0.8943], ["O", 0.4111, 0.9466, 0.8927], ["O", 0.1859, 0.2323, 0.4634], ["O", 0.4021, 0.6463, 0.677], ["O", 0.1582, 0.6047, 0.9822], ["O", 0.7168, 0.5422, 0.6186], ["Al", 0.6059, 0.6414, 0.4965], ["Al", 0.7909, 0.2192, 0.7755], ["Ge", 0.8376, 0.84, 0.5021], ["O", 0.2507, 0.1963, 0.7497], ["O", 0.3826, 0.3734, 0.4441], ["O", 0.8994, 0.4343, 0.8743], ["Al", 0.599, 0.6574, 0.8596], ["O", 0.0149, 0.0106, 0.8212], ["Ge", 0.0233, 0.983, 0.8731], ["Al", 0.3098, 0.0162, 0.6573], ["Al", 0.627, 0.9929, 0.5519], ["O", 0.959, 0.7773, 0.5234], ["O", 0.5253, 0.7684, 0.509], ["O", 0.4037, 0.4443, 0.5559], ["O", 0.1179, 0.8047, 0.589], ["O", 0.0727, 0.0813, 0.7488], ["O", 0.5949, 0.1033, 0.8919], ["O", 0.311, 0.1652, 0.6719], ["O", 0.9429, 0.2893, 0.956], ["Al", 0.9588, 0.4724, 0.7716], ["O", 0.7641, 0.3637, 0.5299], ["O", 0.7377, 0.2636, 0.9045], ["Al", 0.8795, 0.334, 0.4942], ["O", 0.242, 0.9756, 0.8015], ["Al", 0.0596, 0.614, 0.6908], ["O", 0.4596, 0.8181, 0.9676], ["O", 0.0045, 0.2928, 0.5239], ["O", 0.6547, 0.3892, 0.8355], ["O", 0.7371, 0.591, 0.8638], ["O", 0.6176, 0.6244, 0.9788], ["O", 0.0302, 0.0681, 0.487], ["O", 0.745, 0.9385, 0.6869], ["Al", 0.2036, 0.8424, 0.8234], ["O", 0.6083, 0.107, 0.4465], ["O", 0.2615, 0.5839, 0.5988], ["O", 0.0638, 0.7637, 0.6715], ["O", 0.4796, 0.5486, 0.8531], ["O", 0.318, 0.7191, 0.4688], ["Al", 0.0009, 0.8116, 0.6259], ["O", 0.4934, 0.5248, 0.4815], ["O", 0.6415, 0.9653, 0.766], ["O", 0.1582, 0.3689, 0.5826], ["O", 0.3853, 0.7775, 0.6077], ["O", 0.1084, 0.724, 0.804], ["O", 0.8206, 0.3527, 0.6774], ["O", 0.2767, 0.7243, 0.912], ["O", 0.6678, 0.5722, 0.5388], ["O", 0.2336, 0.5699, 0.8542], ["O", 0.9234, 0.4413, 0.4616], ["O", 0.7054, 0.0779, 0.9696], ["Ge", 0.3865, 0.2791, 0.7587], ["O", 0.902, 0.9409, 0.899], ["O", 0.6171, 0.6231, 0.4383], ["Al", 0.4638, 0.356, 0.5917], ["O", 0.8512, 0.8359, 0.7899], ["O", 0.7628, 0.1509, 0.638], ["O", 0.0625, 0.2346, 0.674], ["Ge", 0.3921, 0.8305, 0.4958], ["Al", 0.1614, 0.1477, 0.7039], ["O", 0.4949, 0.7393, 0.8868], ["O", 0.2432, 0.1469, 0.5386], ["O", 0.2049, 0.5579, 0.6849], ["O", 0.8027, 0.4898, 0.9431], ["O", 0.2879, 0.5733, 0.7655], ["O", 0.6655, 0.1459, 0.5526], ["O", 0.0741, 0.113, 0.8941], ["Al", 0.7108, 0.2488, 0.6774], ["O", 0.8515, 0.0752, 0.761], ["O", 0.1188, 0.1298, 0.9812], ["O", 0.9402, 0.6832, 0.6022], ["O", 0.3922, 0.4023, 0.6369], ["O", 0.4929, 0.253, 0.8548], ["Al", 0.0655, 0.475, 0.8672], ["O", 0.6806, 0.7416, 0.7381], ["O", 0.4849, 0.1636, 0.7616], ["Al", 0.5677, 0.0803, 0.7931], ["O", 0.7492, 0.7275, 0.4795], ["Al", 0.7918, 0.4717, 0.8303], ["O", 0.7451, 0.917, 0.5334], ["Al", 0.4179, 0.2791, 0.6704], ["Al", 0.1218, 0.1815, 0.5066], ["Ge", 0.7704, 0.9948, 0.635], ["O", 0.173, 0.994, 0.6836], ["Al", 0.4718, 0.86, 0.8504], ["O", 0.4189, 0.9212, 0.6749], ["Al", 0.6439, 0.1707, 0.9366], ["O", 0.1069, 0.62, 0.4464], ["O", 0.5107, 0.2924, 0.5078], ["Ge", 0.7234, 0.4644, 0.5705], ["O", 0.6024, 0.7817, 0.8234], ["O", 0.4081, 0.9515, 0.4624], ["Al", 0.3615, 0.6559, 0.8706], ["O", 0.2486, 0.7834, 0.7249], ["O", 0.8483, 0.357, 0.7909], ["O", 0.287, 0.8628, 0.532], ["O", 0.7094, 0.1891, 0.7262], ["O", 0.2501, 0.9428, 0.9545]]}, "definitions": "The barrier for holes is the channel's valence edge less the insulator's, and that for electrons is the insulator's conduction edge less the channel's. By our own rule, the glass's valence edge passes over one filled level for every 20 anions, which in oxides usually puts it 0.2 to 0.7 eV under the highest, and with nitrogen can put it further. Its conduction edge passes over up to as many empty levels that are spread over fewer than ten atoms.", "run_times": ["r²SCAN and HSE06 on the channel's crystal in our DFT code (8 atoms): 44 s on 16 vCPUs (Intel Xeon).", "melt, quench and vibrations of the glass with PET-MAD, 6 runs (122 atoms): 4,022 to 5,899 s each on 4 vCPUs (AMD EPYC).", "r²SCAN relaxation of the glass in our DFT code, 5 runs (122 atoms): 102 to 635 s each on 16 vCPUs (AMD EPYC, Intel Xeon).", "levels of the glass in our DFT code, once with HSE06 and twice with dielectric-dependent PBE0, 5 runs (122 atoms): 272 to 422 s each on 16 vCPUs (AMD EPYC).", "r²SCAN relaxation of the glass in our DFT code, with no result: 557 s on 16 vCPUs (Intel Xeon).", "melt and quench of the insulator on the channel with PET-MAD, 10 runs (255 atoms): 673 to 1,696 s each on 16 vCPUs (AMD EPYC, Intel Xeon).", "r²SCAN relaxation of the stack in our DFT code, 10 runs (255 atoms): 208 to 568 s each on 16 vCPUs (AMD EPYC, Intel Xeon)."]}